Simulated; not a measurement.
{"formula": "Ce5Si4", "space_group": "P4_12_12", "property": "magnetic ground state among collinear orders", "method": {"name": "r²SCAN", "program": "dft", "known_error": "On compounds of Ce, Yb and the actinides in our tests, it told rightly whether a magnet has a net moment or is an antiferromagnet in 29 of 41, and gave moments to 30 of 43 that have no magnetic order. Its competing phases and elements may have used any of our builds. Put on one zero, their energies agreed within 0.13 meV per atom in nine of ten, but about one magnetic run in fifty ended in another state."}, "notes": ["The moments are spins alone, and a site's is that within a sphere whose radius is about 0.4 of its atom's shortest bond.", "A label such as Ce1 counts that element's sites, in the structure's order.", "The polarisation is averaged over about 0.1 eV.", "r²SCAN leaves the 4f electron of trivalent Ce at the Fermi level, which can make an insulator a metal. A partly filled 4f shell has several states in r²SCAN, and a calculation can end in one that is up to 0.1 eV per atom above the lowest.", "r²SCAN can give a metal moments that are too large, or that the real one lacks, and can choose the wrong order.", "The moment on Ce is the spin alone, without the orbital moment, which opposes the spin and is usually larger."], "caution": "Some of these results are doubtful; see the notes after them.", "values": {"magnetic_order": "ferromagnetic", "kind_of_order_is_decided_in_this_method": true, "net_moment_μB_per_formula_unit": 7.48, "magnetisation_T": 0.37, "site_moments_μB": {"Ce1": 1.24, "Ce2": 1.0, "Ce3": 1.19, "Si1": -0.04, "Si2": -0.03}, "spin_polarisation_at_fermi_level_percent": 63, "list_of_orders": [{"order": "parallel spins", "energy_meV_per_magnetic_atom": -37}, {"order": "spins opposed in none of the Ce1–Ce2 pairs at 3.45 Å, 1/4 of the Ce1–Ce3 pairs at 3.67 Å and none of the Ce3–Ce3 pairs at 6.01 Å", "energy_meV_per_magnetic_atom": -27}, {"order": "spins opposed in none of the Ce1–Ce2 pairs at 3.45 Å, 1/4 of the Ce1–Ce3 pairs at 3.67 Å and half of the Ce3–Ce3 pairs at 6.01 Å", "energy_meV_per_magnetic_atom": -26}, {"order": "spins opposed in all of the Ce1–Ce2 pairs at 3.45 Å, all of the Ce1–Ce3 pairs at 3.67 Å and none of the Ce3–Ce3 pairs at 6.01 Å", "energy_meV_per_magnetic_atom": -15.2}, {"order": "spins opposed in none of the Ce1–Ce2 pairs at 3.45 Å, all of the Ce1–Ce3 pairs at 3.67 Å and none of the Ce3–Ce3 pairs at 6.01 Å", "energy_meV_per_magnetic_atom": 0}]}, "structure": {"cell": {"a": 7.927, "c": 15.023}, "sites": [["Ce", "4a", 0.1877, 0.1877, 0], ["Ce", "8b", 0.0094, 0.1295, 0.6254], ["Ce", "8b", 0.0072, 0.6301, 0.7034], ["Si", "8b", 0.0765, 0.2916, 0.8076], ["Si", "8b", 0.161, 0.795, 0.9459]], "relaxed_in": "r²SCAN", "starting_structure": "a calculated one from the Materials Project"}, "ground_state": {"method": "r²SCAN", "program": "dft", "energy_above_hull_meV_per_atom": 0}, "notes_on_the_results": {"notes": ["By their coarse meshes of k-points, the list's energies can be several meV off.", "This is the lowest state found from 78 collinear starts (one more did not converge). The list's distances and energies, per Ce, are from rougher runs with fewer k-points, on the structure relaxed from parallel spins. With the full k-points, the best other state (spins opposed in none of the Ce1–Ce2 pairs at 3.45 Å, 1/4 of Ce1–Ce3 at 3.67 Å and half of Ce3–Ce3 at 6.01 Å) lies 6.2 meV per Ce higher. The list leaves out further states, from −31 up.", "It isn't a half-metal: the minority spin has a gap of 0.30 eV, but the Fermi level lies 0.21 eV above it."]}}